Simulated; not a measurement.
{"formula": "AgBiSCl2", "space_group": "Cmcm", "property": "point defect", "of": {"defect": "Cl vacancy"}, "method": {"name": "DD-RSH-CAM supercell at one k-point, with the atoms held where r²SCAN left them after a search in PBEsol, and corrected for its size", "program": "VASP 6.6.1, with our DFT code for the band gap and the permittivities, and pydefect 0.10.1 for the correction", "known_error": "Seven anion vacancies' levels were 0.2 eV from measured ones on average."}, "notes": ["Charges from +1 to −1 were calculated, in a supercell of 50 atoms whose images lie 11.3 Å apart. There, at one mean-value k-point, away from Γ, VASP relaxed seven defect structures with PBEsol, and then, with r²SCAN, the best at each charge that the defect held. A relaxation stops, often at its first step in the second functional, once it is predicted to gain under 4 meV more in the first or 8 meV in the second, and that gain is counted. One that runs out of steps may have up to 50 meV left. The size correction (after Kumagai and Oba) uses a static permittivity taken as 14 to 166 by axis. In our DFT code's perturbation theory with r²SCAN a polar vibration is too near zero in frequency to fix the permittivity, and that vibration is taken as real and very soft.", "VASP then ran DD-RSH-CAM on four of the defect's structures and on the perfect cell, with the atoms held. Those are the states that were stable in r²SCAN or might become so, and the hybrid hasn't tested any other charge. The valence-band top is the perfect cell's highest level, moved by r²SCAN's step from its k-point to the true top, and the gap of 2.5 eV is DD-RSH-CAM's by our DFT code. These values leave out spin–orbit coupling, which narrows the ground state's gap by 0.39 eV. DD-RSH-CAM's share of exact exchange falls from 100% at short range to 16% at long range, which is the inverse of the crystal's electronic permittivity, and is half way between at 0.4 Å.", "The remaining notes are on the crystal's structure and ground state.", "r²SCAN puts Cu's and Ag's filled d levels too high, so such a compound's gap is typically 1 to 2 eV too narrow, and can close.", "With spin–orbit coupling a gap in r²SCAN is usually too narrow, so it needn't be nearer the real one than the gap without."], "caution": "Some of these results are doubtful; see the notes after them.", "structure": {"cell": {"a": 4.022, "b": 13.846, "c": 8.741}, "sites": [["Ag", "4a", 0, 0, 0], ["Bi", "4c", 0, 0.2911, 0.25], ["S", "4c", 0, 0.9186, 0.25], ["Cl", "8f", 0, 0.3427, 0.5614]], "relaxed_in": "r²SCAN", "starting_structure": "a measured one from the Crystallography Open Database"}, "values": {"host_band_gap_eV": 2.52, "stable_charges": [1, -1], "further_charges_may_be_stable": true, "transition_levels": [{"charges": "+1/-1", "above_valence_band_eV": 2.26, "below_conduction_band_eV": 0.26}]}, "ground_state": {"method": "r²SCAN", "program": "our DFT code", "energy_above_hull_meV_per_atom": 0, "magnetic_order": "none"}, "notes_on_the_results": {"notes": ["As the Fermi level rises through the gap, the defect's charge goes from +1 to −1. (+1/−1) lies 2.26 eV above the valence-band top and 0.26 eV below the conduction-band bottom. It takes more than one electron at once (negative U), and there the charge 0 lies 0.14 eV higher.", "Counting from the valence-band top, the study from r²SCAN's energies, in HSE06's gap of 2.0 eV, has (+1/−1) at 1.66 eV. That puts (+1/−1) 0.30 eV below HSE06's conduction-band bottom.", "At a charge of +1, its 3 nearest Bi (at first 2.81 to 3.19 Å away) move by up to 0.3 Å outwards, its 2 nearest Ag (at first 3.01 Å away) move about 0.05 Å outwards, and its nearest Cl (at first 3.30 Å away) moves about 0.85 Å inwards. At a charge of −1, its 3 nearest Bi (at first 2.81 to 3.19 Å away) move by up to 0.1 Å outwards and 0.8 Å inwards, its 2 nearest Ag (at first 3.01 Å away) move about 0.85 Å inwards, and its nearest Cl (at first 3.30 Å away) moves about 0.15 Å inwards.", "The study in r²SCAN has these doubts, which the hybrid hasn't tested. With the Fermi level at the conduction-band bottom, S on Cl's site and a distant vacancy of S together cost 0.6 eV less, so there this vacancy may turn into such a pair."]}, "run_times": {"this_property": ["Our DFT code, r²SCAN DFPT permittivity and Born charges with their ground state (10 atoms, 120 k-points, further k-points of its own for the field's response): 34 s on 16 vCPUs (AMD EPYC).", "Our DFT code, RPA@r²SCAN dielectric matrix at one q-point with its ground state (10 atoms, 3 k-points, 1,015 empty bands, 150 eV screening cutoff): 24 s on 16 vCPUs (Intel Xeon).", "Our DFT code, DD-RSH-CAM single point (10 atoms, 81 k-points): 56 s on 16 vCPUs (AMD EPYC).", "Our DFT code, DD-RSH-CAM's screened stand-in single point with band energies (10 atoms, 81 k-points, bands at 2 k-points): 68 s on 16 vCPUs (AMD EPYC).", "Our DFT code, r²SCAN single point, 2 runs (10 atoms): 8 s (40 k-points) and 18 s (162 k-points) on 4 vCPUs (AMD EPYC).", "Our DFT code, HSE06 single point with band energies (10 atoms, 81 k-points, bands at 2 k-points): 68 s on 16 vCPUs (AMD EPYC).", "Our DFT code, r²SCAN single point with band energies (10 atoms, 96 k-points, bands at 4 k-points): 12 s on 4 vCPUs (Intel Xeon).", "Our DFT code, r²SCAN DFPT Γ-point phonons, permittivity and Born charges with their ground state (10 atoms, 120 k-points, further k-points of its own for the field's response): 61 s on 16 vCPUs (AMD EPYC).", "Our DFT code, r²SCAN DFPT Γ-point phonons with their ground state (10 atoms, 400 k-points): 73 s on 16 vCPUs (AMD EPYC).", "pydefect, finite-size charge corrections, 16 runs: 2 to 4 s each on 4 vCPUs (AMD EPYC), summing to 41 s.", "Its runs, timed or not, include those on the perfect crystal, and the semilocal search for the defect's structures."]}}